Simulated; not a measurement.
{"reaction": "AlMe2(NHiPr) → AlHMe2 + HN=CMe2", "what": "β-Hydride elimination from NHiPr in (isopropylamido)dimethylaluminium, in the gas", "ligands": {"Me": "methyl", "NHiPr": "isopropylamido"}, "about": "Each species is calculated as one uncharged molecule in vacuum, in its lowest form found, whatever its form in a real solid, liquid or vapour. Molecules are chosen to fill series, and some have never been made.", "series": ["β-Hydride elimination from NHiPr in MMe2(NHiPr), in the gas", "β-Hydride elimination from X in AlMe2X, in the gas"], "method": {"program": "The DFT code, in Gaussian basis sets, with all electrons and scalar relativity (X2C).", "structures": "Shapes, conformers and spins were searched with the learned potential OrbMol-v2. The lowest few of each spin were then relaxed in PBE0-D3(BJ), which also gave the harmonic vibrations. That used x2c-TZVPPall on C and H, and the energies' basis on other atoms.", "energies": "Single points on those structures, each with a search for lower electronic states, in x2c-TZVPPall (quadruple zeta from K on) with added diffuse functions, and with no counterpoise correction. Open shells are unrestricted, and so is a singlet where that lowers it. Each species has the spin that is lowest in ωB97M-V, which is the main method. ωB97M(2) is a double hybrid.", "CCSD(T)": "On restricted Hartree–Fock orbitals, in x2c-TZVPPall, plus MP2's change on going to x2c-QZVPPall with added diffuse functions. Hf to Hg instead have cc-pwCVTZ-PP and cc-pwCVQZ-PP, with core potentials. The valence is correlated, with any shells just under it, and the rest is frozen. It isn't extrapolated to a complete basis.", "thermal_terms": "An ideal gas at 1 bar, of rigid rotors with PBE0-D3(BJ)'s unscaled harmonic vibrations. The entropy of modes under about 100 cm⁻¹ is damped by Grimme's formula. Only one conformer counts, so entropies and free energies of floppy molecules are rough. All the methods share these terms, and the spin–orbit shift.", "charges_and_bond_orders": "Intrinsic charges and spin populations come from the DFT code's own form of intrinsic atomic orbitals, and bond orders are Wiberg–Mayer indices in similar orbitals.", "spin_orbit_coupling": "Only degenerate radicals' first-order lowering is counted, from their PBE0 orbitals, or for a free atom from the DFT code's built-in PBE atom."}, "check_against_measurements": "This kind of step is unchecked, as the check had no such case. On 16 measured enthalpies of reductive elimination (of H2, CH4, SiH4 or a halogen, mostly from groups 13 and 14), ωB97M-V is off by a mean of 11 kJ/mol (3.7%), and passes the marks that were set beforehand.", "check_of_the_search": "Of 139 random reactions that were searched again, with 2.5 times the effort and other random starts, 0 of 263 species and 2 of 32 saddles came out over 4 kJ/mol lower. The largest fall in a barrier was 41 kJ/mol (13%). The reaction enthalpies moved by a mean of 0.1 kJ/mol (0.04%). That leaves out 1 whose repeat hadn't ended.", "products_less_reactants": {"enthalpy_at_298_K_kJ_per_mol": {"ωB97M-V": 174.5, "PBE0-D3(BJ)": 179.9, "r²SCAN-D4": 177.0, "ωB97M(2)": 175.6, "CCSD(T)": 176.2}, "agreement": "The 5 values agree on its sign. They span 5 kJ/mol, or 3% of ωB97M-V's.", "its_parts_kJ_per_mol": {"ωB97M-V electronic energy": 193.6, "spin–orbit shift": 0.0, "PBE0-D3(BJ) zero-point energy": -21.0, "heating to 298 K": 2.0}, "PBE0-D3(BJ)_entropy_at_298_K_J_per_mol_K": 173, "ωB97M-V_Gibbs_energy_at_1_bar_kJ_per_mol": {"298 K": 123, "500 K": 86, "700 K": 50}, "D3(BJ)_dispersion's_part_of_PBE0's_value_kJ_per_mol": 10.7}, "barrier": {"path": "One step, in the reactant's spin, in which a hydrogen moves from the ligand's β carbon to the centre, through a four-membered ring. No other mechanism was searched, and one may be faster.", "search": "It's the lowest found in 16 tries with the learned potential OrbMol-v2, refined in PBE0-D3(BJ). Only the potential's own saddle, which lies close by, was followed downhill to both sides.", "check_against_measurements": "This reaction counts as unchecked, as the check had too few cases like it. A check on 9 measured activation energies (of β-hydride elimination from alkyls of B, Al and Ga, and of the decay of SiH4, Si2H6 and GeH4) missed its marks, as only 5 gave a saddle in PBE0. With ωB97M-V added for such saddles, 9 of the same cases give one, and ωB97M-V is off by a mean of 10 kJ/mol (6.3%), and most on Si2H6, whose saddle lies under its products. Its changes between like molecules are 83% off, and too few are clear for a verdict.", "notes": ["In enthalpy the saddle lies below the separate products, so parting those takes more than this barrier."], "from_the_separate_reactants_to_the_saddle_without_tunnelling": {"enthalpy_at_298_K_kJ_per_mol": {"ωB97M-V": 134.7, "PBE0-D3(BJ)": 127.6, "r²SCAN-D4": 116.6, "ωB97M(2)": 139.0, "CCSD(T)": 140.3}, "agreement": "The 5 values agree on its sign. They span 24 kJ/mol, or 18% of ωB97M-V's.", "its_parts_kJ_per_mol": {"ωB97M-V electronic energy": 149.6, "spin–orbit shift": 0.0, "PBE0-D3(BJ) zero-point energy": -12.8, "heating to 298 K": -2.1}, "PBE0-D3(BJ)_entropy_at_298_K_J_per_mol_K": -15, "ωB97M-V_Gibbs_energy_at_1_bar_kJ_per_mol": {"298 K": 139, "500 K": 140, "700 K": 141}, "D3(BJ)_dispersion's_part_of_PBE0's_value_kJ_per_mol": -3.8}, "saddle_in_PBE0-D3(BJ)": {"imaginary_wavenumber_cm⁻¹": 471, "breaking": [{"bond": "C–H", "length_Å": 1.838, "order": 0.21}, {"bond": "Al–N", "length_Å": 1.981, "order": 0.46}], "forming": [{"bond": "Al–H", "length_Å": 1.689, "order": 0.55}], "moving_hydrogen's_intrinsic_charge_e": -0.23, "centre's_intrinsic_charge_e": 1.01, "atoms_Å": "Al 0.000 0.000 0.000; C 1.939 0.319 0.094; H 2.192 1.229 0.646; H 2.367 0.423 -0.907; H 2.454 -0.515 0.579; C -0.809 -1.465 -1.019; H -0.512 -2.431 -0.601; H -1.901 -1.442 -1.038; H -0.469 -1.445 -2.059; C -1.062 2.591 1.996; C -1.344 1.208 1.499; C -2.751 0.927 1.072; N -0.604 0.169 1.879; H 0.009 2.776 2.064; H -1.494 2.682 2.998; H -1.519 3.346 1.359; H -0.781 1.481 -0.230; H -3.365 0.915 1.980; H -3.132 1.694 0.401; H -2.833 -0.052 0.605; H 0.211 0.481 2.400"}}, "rates": {"method": "Transition-state theory for this one path, with no tunnelling or recrossing. It's capped where the step or its reverse would outrun the collisions of hard spheres 5 Å across. It's the forward rate alone, in the high-pressure limit, so a small molecule at a reactor's pressure can be far slower, and a surface far faster. The rates aren't checked against measurements, and an error of 10 kJ/mol changes one 8-fold at 300 °C. The methods share their entropies, whose error can be tenfold too, and isn't in the spread.", "200 °C": {"log10_of_the_rate_per_s": {"ωB97M-V": -2.5, "PBE0-D3(BJ)": -1.7, "r²SCAN-D4": -0.5, "ωB97M(2)": -3.0, "CCSD(T)": -3.1}, "spread_across_methods_in_powers_of_ten": 2.6, "in_ωB97M-V": {"set_by": "the saddle", "ΔH_kJ_per_mol": 134, "log10_of_the_prefactor_of_exp(−ΔH/RT)_per_s": 12.3}}, "300 °C": {"log10_of_the_rate_per_s": {"ωB97M-V": 0.3, "PBE0-D3(BJ)": 0.9, "r²SCAN-D4": 1.9, "ωB97M(2)": -0.1, "CCSD(T)": -0.2}, "spread_across_methods_in_powers_of_ten": 2.2, "in_ωB97M-V": {"set_by": "the saddle", "ΔH_kJ_per_mol": 134, "log10_of_the_prefactor_of_exp(−ΔH/RT)_per_s": 12.5}}, "400 °C": {"log10_of_the_rate_per_s": {"ωB97M-V": 2.2, "PBE0-D3(BJ)": 2.8, "r²SCAN-D4": 3.6, "ωB97M(2)": 1.9, "CCSD(T)": 1.8}, "spread_across_methods_in_powers_of_ten": 1.8, "in_ωB97M-V": {"set_by": "the saddle", "ΔH_kJ_per_mol": 134, "log10_of_the_prefactor_of_exp(−ΔH/RT)_per_s": 12.6}}}, "species": [{"species": "AlMe2(NHiPr)", "name": "(isopropylamido)dimethylaluminium", "formula": "C5H14AlN", "spin": "singlet", "starts_relaxed": {"by the learned potential": 32, "by DFT, until clearly higher": 3}, "in_PBE0-D3(BJ)": {"bonds_to_the_centre": [{"ligand": "Me", "count": 2, "distances_Å": {"Al–C": 1.956}, "bond_order": 0.82, "relaxed_force_constant_N_per_m": 228, "ligand's_intrinsic_charge_e": -0.39}, {"ligand": "NHiPr", "count": 1, "distances_Å": {"Al–N": 1.775}, "bond_order": 0.96, "relaxed_force_constant_N_per_m": 377, "ligand's_intrinsic_charge_e": -0.38}], "angles_degrees": {"C–Al–C": [124], "C–Al–N": [118]}, "centre's_charge_e": {"intrinsic": 1.15, "Bader": 2.33}, "dipole_moment_D": 0.38, "highest_filled_level_eV": -6.57, "orbital_gap_eV": 6.17, "zero_point_energy_kJ_per_mol": 476.9, "entropy_at_298_K_J_per_mol_K": 439, "strongest_harmonic_infrared_bands_[cm⁻¹,km/mol]": [[715, 112], [780, 118], [1201, 87], [1220, 72], [3126, 91]], "atoms_Å": "Al 0.000 0.000 0.000; C -1.306 -1.003 -1.054; H -1.735 -0.394 -1.855; H -2.144 -1.338 -0.434; H -0.870 -1.892 -1.514; C 1.792 -0.639 0.439; H 2.346 -0.916 -0.463; H 2.387 0.103 0.977; H 1.748 -1.538 1.062; C -1.567 3.579 -0.369; C -1.745 2.293 0.428; C -2.422 2.573 1.764; N -0.485 1.596 0.606; H -1.116 3.370 -1.340; H -0.907 4.268 0.167; H -2.521 4.086 -0.529; H -2.400 1.629 -0.147; H -1.794 3.226 2.377; H -3.386 3.068 1.628; H -2.582 1.646 2.317; H 0.164 2.148 1.150"}}, {"species": "AlHMe2", "name": "hydridodimethylaluminium (DMAH)", "formula": "C2H7Al", "spin": "singlet", "starts_relaxed": {"by the learned potential": 16, "by DFT, until clearly higher": 1}, "in_PBE0-D3(BJ)": {"bonds_to_the_centre": [{"ligand": "H", "count": 1, "distances_Å": {"Al–H": 1.593}, "bond_order": 0.9, "relaxed_force_constant_N_per_m": 203, "ligand's_intrinsic_charge_e": -0.25}, {"ligand": "Me", "count": 2, "distances_Å": {"Al–C": 1.953}, "bond_order": 0.84, "relaxed_force_constant_N_per_m": 229, "ligand's_intrinsic_charge_e": -0.39}], "angles_degrees": {"C–Al–C": [121], "C–Al–H": [119, 120]}, "centre's_charge_e": {"intrinsic": 1.03, "Bader": 2.27}, "dipole_moment_D": 0.67, "highest_filled_level_eV": -7.76, "orbital_gap_eV": 6.87, "zero_point_energy_kJ_per_mol": 201.6, "entropy_at_298_K_J_per_mol_K": 316, "strongest_harmonic_infrared_bands_[cm⁻¹,km/mol]": [[710, 130], [740, 80], [776, 264], [1216, 54], [1884, 245]], "atoms_Å": "Al 0.000 0.000 0.000; H -1.112 -0.915 -0.681; C -0.494 1.126 1.518; H -1.527 1.475 1.458; H 0.158 1.996 1.629; H -0.413 0.551 2.447; C 1.837 -0.031 -0.665; H 2.546 -0.225 0.146; H 2.001 -0.779 -1.443; H 2.112 0.944 -1.080"}}, {"species": "HN=CMe2", "name": "2-propanimine", "formula": "C3H7N", "smiles": "CC(C)=N", "spin": "singlet"}], "run_times": ["search over shapes, conformers and spins, with the learned potential OrbMol-v2, 3 runs (10 to 21 atoms): 14 to 148 s each on 4 vCPUs (AMD EPYC).", "PBE0-D3(BJ) relaxations and vibrations, in the DFT code (21 atoms): 136 s on 8 vCPUs (AMD EPYC).", "single points in four functionals, with PBE0's charges and bond orders, in the DFT code, 2 runs (21 atoms): 78 to 97 s each on 8 vCPUs (AMD EPYC).", "PBE0-D3(BJ) relaxations and vibrations, in the DFT code, 2 runs (10 to 11 atoms): 19 to 34 s each on 4 vCPUs (AMD EPYC).", "single points in four functionals, with PBE0's charges and bond orders, in the DFT code, 2 runs (10 to 11 atoms): 32 to 56 s each on 4 vCPUs (AMD EPYC).", "CCSD(T) in a triple-zeta basis, and MP2 in a quadruple-zeta one, in the DFT code, 2 runs (21 atoms): 299 to 317 s each on 16 vCPUs (AMD EPYC).", "CCSD(T) in a triple-zeta basis, and MP2 in a quadruple-zeta one, in the DFT code, 2 runs (10 to 11 atoms): 8 to 25 s each on 8 vCPUs (AMD EPYC).", "search for the saddle point, with the learned potential OrbMol-v2 (21 atoms): 428 s on 4 vCPUs (AMD EPYC).", "PBE0-D3(BJ) saddle search and vibrations, in the DFT code (21 atoms): 95 s on 8 vCPUs (AMD EPYC)."]}